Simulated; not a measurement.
{"material": "amorphous B₂O₃ on monolayer MoTe₂", "family": "amorphous insulators on monolayer channels", "design": {"channel": "MoTe2", "host": "B", "guest": null, "share": 0.3, "nitrogen": 0}, "what": "one periodic stack of amorphous B₂O₃ and monolayer MoTe₂, with two interfaces", "formula": "Mo12B72H8O112Te24", "method": "A stack is periodic, with one perfect trigonal prismatic sheet of 12 formula units between the two faces of a film of the insulator. The film was melted and quenched alone by the learned potential PET-MAD, with every mass set to 25 u, and four hydrogens on each face, which extra anions balance (two H₂O in an oxide). Restraints kept it within 21 Å, the anions apart, and each hydrogen on an anion near its face. That potential, with D3's dispersion, laid the sheet on the film and set the stack's height. Then r²SCAN+rVV10 relaxed its atoms for up to about eight steps at Γ, and r²SCAN at one other k-point lined up the sheet and the film's middle by the potentials at their atoms. The insulator's edges are medians over 6 cells of the glass alone, which PET-MAD quenched and r²SCAN relaxed. They are from PBE0 with 1/ε∞ of exact exchange, in one snapshot of PET-MAD's zero-point and 300 K vibrations. The sheet is cut from the 2H crystal, as r²SCAN+rVV10 relaxes that. Its edges are the free sheet's in HSE06, each moved as spin–orbit coupling moves r²SCAN's. The code is our DFT code, but for the crystal, the spin–orbit shifts and the glass's ε∞, which are VASP's.", "check_against_measurements": {"summary": "This method failed its check, against 20 barriers for holes by photoemission on MoS₂ and WS₂ of one or more layers. A change of insulator was 1.31 eV off (root mean square), where 0.5 was allowed and predicting no change gives 1.28. The values were 1.0 eV off, and the worst, one each of TiO₂ and ZnO, 2.5 eV. Three changes of channel on silica were 0.95 eV off, against 0.57. Six conduction edges by internal photoemission were from 0.4 eV too low to 1.4 eV too high. These figures are from before hydrogen was tethered to the anions in the melt. The channel's gap, which the barrier for electrons subtracts, is unchecked, as are the density, the permittivity and the bonds.", "properties": {}}, "caveats": ["The barriers rest on the dipoles of the film's faces, which the potential and the assumed amount of hydrogen set, and the standard errors leave that out. The potential feels no long-range field, and nothing keeps a film unpolarised. So a stack's barriers are for the film's middle, between faces whose own can differ by 2 eV. An insulator that is grown on a sheet may meet it quite differently, and its screening of the sheet's gap isn't included.", "A stack has a gap if r²SCAN gives it over 0.3 eV at its one k-point. The others are averaged in, and the mean is unsound if they are the majority.", "By our own rule, a cell is partly crystallised if its cations' strongest Bragg peak is over half a perfect crystal's. Glassy ones have 0.15 to 0.4 of it, and some lie between.", "The hybrid's gaps of these glasses can miss those of real films by about 2 eV either way. Silica's is 9.9 eV against a measured 8.9 (Afanas'ev and Stesmans, 2000).", "The quick quench leaves defects in some films, such as molecules of water, or silicon with under four anions."], "this_stack": {"electron_barrier_ev": 2.291, "hole_barrier_ev": 6.72, "r2scan_gap_at_one_k_point_ev": 1.529}, "mean_of_all_stacks": {"electron_barrier_ev": 3.037, "hole_barrier_ev": 5.974, "percent_with_a_gap": 100.0}, "partly_crystallised": false, "strongest_bragg_peak_of_the_cations": 0.13, "closest_pair_across_without_hydrogen": {"atoms": "Te–B", "angstrom": 3.24}, "hydrogens_on_no_anion": 0, "quench_ps": 15.0, "structure_from_learned_potential": {"lattice_angstrom": [[12.271, 0.0, 0.0], [-6.135, 10.627, 0.0], [0.0, 0.0, 27.852]], "sites_fractional": [["Mo", 0.1727, 0.683, 0.0617], ["Te", 0.8388, 0.3488, 0.9982], ["Te", 0.8414, 0.3487, 0.1268], ["Mo", 0.3405, 0.0166, 0.0624], ["Te", 0.0051, 0.6824, 0.9979], ["Te", 0.0079, 0.6825, 0.1275], ["Mo", 0.1746, 0.1827, 0.0629], ["Te", 0.8397, 0.8493, 0.9991], ["Te", 0.841, 0.8493, 0.1281], ["Mo", 0.3418, 0.5155, 0.0624], ["Te", 0.0067, 0.1803, 0.9983], ["Te", 0.0078, 0.1836, 0.1274], ["Mo", 0.5064, 0.8485, 0.063], ["Te", 0.1748, 0.5155, 0.9976], ["Te", 0.1733, 0.5158, 0.1249], ["Mo", 0.5074, 0.3495, 0.0635], ["Te", 0.1732, 0.0152, 0.9978], ["Te", 0.174, 0.0158, 0.1273], ["Mo", 0.6738, 0.6833, 0.0638], ["Te", 0.3421, 0.3482, 0.9981], ["Te", 0.3403, 0.3496, 0.1277], ["Mo", 0.8402, 0.0155, 0.0636], ["Te", 0.5081, 0.6829, 0.9987], ["Te", 0.5054, 0.6817, 0.1278], ["Mo", 0.6733, 0.182, 0.0631], ["Te", 0.3407, 0.8495, 0.998], ["Te", 0.3389, 0.8492, 0.1262], ["Mo", 0.841, 0.5165, 0.0631], ["Te", 0.5078, 0.1835, 0.9986], ["Te", 0.5067, 0.1817, 0.1277], ["Mo", 0.0066, 0.8486, 0.063], ["Te", 0.6742, 0.5174, 0.9995], ["Te", 0.6746, 0.5163, 0.1279], ["Mo", 0.0064, 0.3481, 0.0617], ["Te", 0.6734, 0.0148, 0.9987], ["Te", 0.6726, 0.015, 0.1278], ["O", 0.9564, 0.6399, 0.4686], ["O", 0.6282, 0.2084, 0.5783], ["O", 0.815, 0.5689, 0.8415], ["O", 0.3978, 0.6857, 0.738], ["B", 0.0359, 0.5305, 0.6774], ["O", 0.6158, 0.3487, 0.6368], ["O", 0.7502, 0.1522, 0.5298], ["O", 0.3051, 0.4262, 0.6163], ["O", 0.5962, 0.3082, 0.4244], ["O", 0.6183, 0.8573, 0.4386], ["O", 0.6785, 0.5951, 0.5274], ["O", 0.1485, 0.9646, 0.7039], ["O", 0.0769, 0.5495, 0.2387], ["B", 0.9362, 0.8978, 0.3251], ["B", 0.3934, 0.4069, 0.3167], ["B", 0.2965, 0.4338, 0.8298], ["B", 0.4037, 0.5484, 0.508], ["B", 0.422, 0.8969, 0.5414], ["B", 0.2778, 0.0305, 0.7069], ["O", 0.6026, 0.3374, 0.7456], ["O", 0.1286, 0.5126, 0.6957], ["O", 0.3616, 0.4564, 0.8748], ["B", 0.629, 0.1179, 0.5526], ["B", 0.0554, 0.2271, 0.4955], ["O", 0.4209, 0.7856, 0.5374], ["O", 0.0994, 0.9069, 0.7861], ["O", 0.369, 0.931, 0.2548], ["O", 0.8671, 0.9517, 0.3392], ["O", 0.2544, 0.5156, 0.2331], ["B", 0.8801, 0.6721, 0.8723], ["O", 0.7476, 0.5534, 0.3125], ["B", 0.086, 0.9809, 0.4609], ["O", 0.8241, 0.2902, 0.3874], ["O", 0.3424, 0.1426, 0.7298], ["O", 0.7398, 0.1369, 0.4453], ["O", 0.7352, 0.7826, 0.4848], ["B", 0.4732, 0.5529, 0.8812], ["O", 0.132, 0.3313, 0.6686], ["B", 0.5269, 0.5512, 0.3817], ["O", 0.4635, 0.5214, 0.3385], ["B", 0.5636, 0.2406, 0.6089], ["O", 0.7841, 0.6954, 0.6698], ["B", 0.021, 0.762, 0.4823], ["B", 0.8651, 0.5392, 0.8027], ["O", 0.7507, 0.806, 0.6057], ["O", 0.0718, 0.234, 0.4467], ["B", 0.0496, 0.6466, 0.7469], ["B", 0.9315, 0.405, 0.3847], ["B", 0.3164, 0.2288, 0.7519], ["O", 0.7754, 0.9897, 0.4921], ["B", 0.345, 0.0799, 0.8749], ["B", 0.4579, 0.9981, 0.6832], ["B", 0.878, 0.25, 0.5417], ["B", 0.7189, 0.3478, 0.7483], ["O", 0.2829, 0.72, 0.2314], ["O", 0.1759, 0.7287, 0.7484], ["O", 0.8945, 0.3337, 0.5748], ["B", 0.6461, 0.6729, 0.5049], ["B", 0.31, 0.6785, 0.5259], ["O", 0.3843, 0.0036, 0.8942], ["O", 0.8241, 0.0246, 0.6241], ["B", 0.4925, 0.2212, 0.4002], ["B", 0.9359, 0.1272, 0.7448], ["B", 0.2137, 0.7942, 0.3521], ["B", 0.4039, 0.355, 0.5319], ["O", 0.5539, 0.108, 0.7012], ["O", 0.2522, 0.7621, 0.3105], ["O", 0.8059, 0.4279, 0.7804], ["B", 0.6812, 0.1755, 0.6925], ["O", 0.7609, 0.5222, 0.4304], ["O", 0.384, 0.299, 0.3356], ["O", 0.3731, 0.2008, 0.41], ["B", 0.1436, 0.2762, 0.7753], ["O", 0.4034, 0.2024, 0.8911], ["B", 0.8015, 0.6733, 0.2936], ["O", 0.3366, 0.9714, 0.6878], ["B", 0.7951, 0.1723, 0.4003], ["O", 0.3301, 0.227, 0.531], ["O", 0.3312, 0.401, 0.2752], ["O", 0.2963, 0.6952, 0.8078], ["O", 0.4293, 0.3628, 0.6631], ["O", 0.1997, 0.6804, 0.5251], ["O", 0.1104, 0.4126, 0.5938], ["O", 0.5002, 0.7297, 0.664], ["B", 0.7544, 0.0851, 0.4847], ["B", 0.7701, 0.0473, 0.6663], ["O", 0.1632, 0.0404, 0.4992], ["B", 0.8852, 0.2154, 0.2717], ["O", 0.3059, 0.5698, 0.5133], ["O", 0.3505, 0.5351, 0.7995], ["B", 0.2021, 0.5921, 0.2349], ["O", 0.9819, 0.4848, 0.6336], ["O", 0.0078, 0.1628, 0.7811], ["B", 0.1595, 0.9502, 0.3199], ["O", 0.559, 0.4711, 0.4023], ["B", 0.831, 0.9184, 0.6293], ["B", 0.6067, 0.529, 0.5665], ["B", 0.1292, 0.4024, 0.7063], ["O", 0.0959, 0.7981, 0.5224], ["O", 0.5551, 0.2851, 0.8272], ["B", 0.4864, 0.3066, 0.6428], ["O", 0.8601, 0.4325, 0.2447], ["O", 0.436, 0.1891, 0.6189], ["O", 0.0075, 0.7316, 0.8782], ["O", 0.2073, 0.2263, 0.7473], ["O", 0.6059, 0.4359, 0.2501], ["B", 0.3788, 0.4379, 0.6564], ["O", 0.5768, 0.4051, 0.8963], ["B", 0.2075, 0.1574, 0.5181], ["O", 0.1531, 0.8616, 0.3512], ["B", 0.1233, 0.177, 0.4201], ["O", 0.7538, 0.2811, 0.7196], ["O", 0.7375, 0.1414, 0.6585], ["O", 0.231, 0.7494, 0.394], ["O", 0.0801, 0.0513, 0.4237], ["B", 0.5258, 0.7491, 0.4177], ["O", 0.9431, 0.8108, 0.7276], ["O", 0.0174, 0.854, 0.4554], ["O", 0.8793, 0.77, 0.323], ["B", 0.1551, 0.4805, 0.3562], ["B", 0.7086, 0.8729, 0.4703], ["O", 0.4149, 0.3177, 0.7793], ["B", 0.3442, 0.6336, 0.7809], ["B", 0.8824, 0.8076, 0.686], ["O", 0.4726, 0.9066, 0.6608], ["O", 0.0622, 0.9727, 0.3154], ["B", 0.264, 0.4622, 0.2747], ["B", 0.9717, 0.434, 0.2461], ["O", 0.9805, 0.3281, 0.2549], ["O", 0.5397, 0.0028, 0.541], ["O", 0.867, 0.0952, 0.7089], ["O", 0.3135, 0.9015, 0.5409], ["O", 0.6394, 0.3337, 0.3173], ["O", 0.9865, 0.6257, 0.7897], ["O", 0.4874, 0.1435, 0.2779], ["B", 0.9995, 0.4117, 0.6018], ["O", 0.9141, 0.9167, 0.6623], ["O", 0.1276, 0.3727, 0.7521], ["O", 0.9432, 0.5101, 0.4053], ["B", 0.866, 0.0614, 0.3362], ["O", 0.7638, 0.1853, 0.2608], ["O", 0.9119, 0.1356, 0.2961], ["B", 0.6419, 0.4356, 0.4188], ["B", 0.2419, 0.7608, 0.7907], ["B", 0.2918, 0.6806, 0.3993], ["O", 0.0279, 0.4091, 0.3583], ["O", 0.6706, 0.9268, 0.6844], ["B", 0.1818, 0.3905, 0.6256], ["B", 0.0653, 0.8975, 0.7387], ["O", 0.5545, 0.6609, 0.4033], ["O", 0.2295, 0.5541, 0.393], ["O", 0.2502, 0.0412, 0.8418], ["B", 0.2012, 0.7927, 0.5303], ["B", 0.3729, 0.0323, 0.2774], ["B", 0.5506, 0.8589, 0.6702], ["B", 0.7238, 0.6955, 0.6282], ["B", 0.199, 0.9346, 0.8144], ["O", 0.2137, 0.2486, 0.3873], ["O", 0.1987, 0.321, 0.8223], ["O", 0.3734, 0.4256, 0.5029], ["B", 0.524, 0.3134, 0.7833], ["O", 0.5075, 0.4083, 0.5611], ["O", 0.4135, 0.7457, 0.4137], ["B", 0.5098, 0.2965, 0.8708], ["O", 0.125, 0.2024, 0.5263], ["B", 0.3219, 0.2465, 0.3778], ["O", 0.9605, 0.2468, 0.5112], ["B", 0.5424, 0.2121, 0.3188], ["B", 0.6654, 0.4404, 0.2925], ["O", 0.8165, 0.7103, 0.9008], ["O", 0.2524, 0.8582, 0.8185], ["O", 0.2682, 0.0285, 0.2953], ["O", 0.9914, 0.5925, 0.7046], ["B", 0.4295, 0.6435, 0.6976], ["B", 0.2981, 0.8057, 0.2657], ["O", 0.5232, 0.6478, 0.505], ["O", 0.3924, 0.5191, 0.6923], ["B", 0.8842, 0.5553, 0.4345], ["O", 0.7818, 0.6966, 0.2475], ["O", 0.5765, 0.6462, 0.8885], ["O", 0.5034, 0.1536, 0.3626], ["O", 0.2118, 0.476, 0.3153], ["O", 0.8113, 0.0884, 0.3739], ["O", 0.6325, 0.5808, 0.6108], ["H", 0.6977, 0.105, 0.2717], ["H", 0.7223, 0.6198, 0.2314], ["H", 0.5491, 0.3514, 0.2392], ["H", 0.791, 0.347, 0.2484], ["H", 0.6534, 0.4622, 0.8792], ["H", 0.0456, 0.7044, 0.8542], ["H", 0.3465, 0.9238, 0.8775], ["H", 0.7278, 0.6809, 0.8937]]}, "structure_after_r2scan": {"lattice_angstrom": [[12.271, 0.0, 0.0], [-6.135, 10.627, 0.0], [0.0, 0.0, 27.852]], "sites_fractional": [["Mo", 0.2022, 0.7267, 0.0645], ["Te", 0.8688, 0.3907, 0.9996], ["Te", 0.8718, 0.3903, 0.1281], ["Mo", 0.372, 0.0582, 0.065], ["Te", 0.0362, 0.725, 0.9996], ["Te", 0.0367, 0.7249, 0.1301], ["Mo", 0.2033, 0.2258, 0.0646], ["Te", 0.8699, 0.8906, 0.9999], ["Te", 0.8705, 0.8917, 0.1298], ["Mo", 0.3731, 0.5586, 0.0646], ["Te", 0.037, 0.2227, 0.999], ["Te", 0.0372, 0.2249, 0.1294], ["Mo", 0.5351, 0.8886, 0.0652], ["Te", 0.2045, 0.5589, 0.0002], ["Te", 0.2021, 0.5575, 0.1265], ["Mo", 0.5359, 0.3891, 0.0652], ["Te", 0.2035, 0.057, 0.0007], ["Te", 0.2034, 0.058, 0.1288], ["Mo", 0.7033, 0.7264, 0.0652], ["Te", 0.3716, 0.3913, 0.0001], ["Te", 0.37, 0.3911, 0.1296], ["Mo", 0.8722, 0.058, 0.0647], ["Te", 0.5378, 0.7255, 0.9999], ["Te", 0.5363, 0.7238, 0.1303], ["Mo", 0.7027, 0.2247, 0.0649], ["Te", 0.3703, 0.891, 0.0003], ["Te", 0.3694, 0.8909, 0.1295], ["Mo", 0.8725, 0.5587, 0.0648], ["Te", 0.5372, 0.224, 0.0003], ["Te", 0.5372, 0.2242, 0.1302], ["Mo", 0.035, 0.8893, 0.0649], ["Te", 0.7033, 0.5579, 0.0013], ["Te", 0.7043, 0.5581, 0.1289], ["Mo", 0.0354, 0.3879, 0.0634], ["Te", 0.7028, 0.0567, 0.0009], ["Te", 0.7036, 0.057, 0.1289], ["O", 0.9819, 0.653, 0.4544], ["O", 0.6213, 0.1934, 0.5724], ["O", 0.7949, 0.5539, 0.8318], ["O", 0.3933, 0.6578, 0.7413], ["B", 0.0291, 0.5175, 0.6792], ["O", 0.6064, 0.3246, 0.635], ["O", 0.7574, 0.1427, 0.5308], ["O", 0.304, 0.4159, 0.6164], ["O", 0.6082, 0.3453, 0.4201], ["O", 0.6122, 0.862, 0.4477], ["O", 0.6731, 0.5912, 0.5277], ["O", 0.1311, 0.9295, 0.7049], ["O", 0.0493, 0.5457, 0.2423], ["B", 0.9391, 0.8985, 0.3229], ["B", 0.4111, 0.4321, 0.3155], ["B", 0.267, 0.3875, 0.8267], ["B", 0.4019, 0.5376, 0.5064], ["B", 0.4336, 0.8815, 0.5441], ["B", 0.2601, 0.997, 0.7041], ["O", 0.5826, 0.3103, 0.7421], ["O", 0.1005, 0.4774, 0.7023], ["O", 0.3327, 0.4121, 0.8707], ["B", 0.6346, 0.1012, 0.554], ["B", 0.0612, 0.2327, 0.4946], ["O", 0.417, 0.7631, 0.5471], ["O", 0.0934, 0.8771, 0.7879], ["O", 0.3651, 0.9279, 0.2653], ["O", 0.8605, 0.9414, 0.3366], ["O", 0.2264, 0.5124, 0.2422], ["B", 0.8552, 0.6558, 0.8644], ["O", 0.7529, 0.5578, 0.3119], ["B", 0.086, 0.9888, 0.4528], ["O", 0.8294, 0.2792, 0.3796], ["O", 0.3281, 0.1116, 0.7249], ["O", 0.7587, 0.1498, 0.4467], ["O", 0.7339, 0.7801, 0.4855], ["B", 0.4399, 0.5151, 0.8783], ["O", 0.1259, 0.3159, 0.6659], ["B", 0.5347, 0.5828, 0.3791], ["O", 0.4946, 0.5495, 0.3326], ["B", 0.5564, 0.2199, 0.6053], ["O", 0.7708, 0.6793, 0.6736], ["B", 0.0403, 0.7745, 0.4691], ["B", 0.8516, 0.523, 0.7964], ["O", 0.7471, 0.7898, 0.6071], ["O", 0.0792, 0.2456, 0.4461], ["B", 0.0495, 0.6321, 0.7481], ["B", 0.9298, 0.4003, 0.3798], ["B", 0.2993, 0.1946, 0.748], ["O", 0.7972, 0.9956, 0.4876], ["B", 0.3486, 0.0669, 0.8714], ["B", 0.4389, 0.965, 0.6807], ["B", 0.8818, 0.2451, 0.5429], ["B", 0.7015, 0.3271, 0.743], ["O", 0.2561, 0.7176, 0.2389], ["O", 0.1762, 0.7064, 0.7522], ["O", 0.8938, 0.323, 0.5777], ["B", 0.6423, 0.668, 0.5036], ["B", 0.3103, 0.6661, 0.5269], ["O", 0.4108, 0.0067, 0.885], ["O", 0.8166, 0.0083, 0.6235], ["B", 0.502, 0.2488, 0.4002], ["B", 0.9148, 0.0926, 0.7416], ["B", 0.2141, 0.8132, 0.3592], ["B", 0.4056, 0.3456, 0.5303], ["O", 0.5333, 0.075, 0.6998], ["O", 0.2339, 0.7609, 0.319], ["O", 0.7957, 0.4174, 0.7697], ["B", 0.6592, 0.1476, 0.6894], ["O", 0.7737, 0.5578, 0.4263], ["O", 0.4023, 0.3277, 0.338], ["O", 0.3829, 0.2276, 0.4118], ["B", 0.1191, 0.2284, 0.7717], ["O", 0.396, 0.1888, 0.8864], ["B", 0.7965, 0.6778, 0.2945], ["O", 0.3174, 0.939, 0.6823], ["B", 0.8008, 0.1673, 0.3991], ["O", 0.3298, 0.2183, 0.5292], ["O", 0.3323, 0.419, 0.2789], ["O", 0.2902, 0.6658, 0.8112], ["O", 0.4157, 0.3336, 0.66], ["O", 0.2091, 0.6803, 0.5163], ["O", 0.1135, 0.4116, 0.5936], ["O", 0.494, 0.7025, 0.6666], ["B", 0.7718, 0.0896, 0.4839], ["B", 0.755, 0.0286, 0.6639], ["O", 0.1628, 0.0447, 0.4913], ["B", 0.8736, 0.2102, 0.2751], ["O", 0.303, 0.5549, 0.5154], ["O", 0.3121, 0.4866, 0.7952], ["B", 0.175, 0.5892, 0.2406], ["O", 0.9839, 0.4807, 0.6336], ["O", 0.9863, 0.1063, 0.7767], ["B", 0.1666, 0.9702, 0.3218], ["O", 0.5703, 0.5149, 0.407], ["B", 0.822, 0.9019, 0.6318], ["B", 0.6048, 0.5192, 0.5664], ["B", 0.1042, 0.3668, 0.7063], ["O", 0.1268, 0.8164, 0.5056], ["O", 0.5536, 0.2862, 0.8255], ["B", 0.476, 0.2796, 0.6409], ["O", 0.8324, 0.4168, 0.2474], ["O", 0.4287, 0.164, 0.6156], ["O", 0.9795, 0.7074, 0.8757], ["O", 0.1889, 0.1895, 0.7419], ["O", 0.5928, 0.4427, 0.2548], ["B", 0.3728, 0.4161, 0.6566], ["O", 0.5618, 0.3953, 0.8963], ["B", 0.2078, 0.1558, 0.5146], ["O", 0.1673, 0.8925, 0.3572], ["B", 0.1274, 0.1904, 0.4168], ["O", 0.7326, 0.2548, 0.7151], ["O", 0.7122, 0.1142, 0.6531], ["O", 0.2398, 0.781, 0.4028], ["O", 0.079, 0.0631, 0.4174], ["B", 0.5122, 0.7587, 0.427], ["O", 0.9261, 0.7932, 0.7331], ["O", 0.0189, 0.8617, 0.4465], ["O", 0.8947, 0.7727, 0.3192], ["B", 0.1633, 0.5009, 0.3625], ["B", 0.7134, 0.8749, 0.472], ["O", 0.3933, 0.2821, 0.7768], ["B", 0.3296, 0.5999, 0.7826], ["B", 0.867, 0.7912, 0.6914], ["O", 0.4553, 0.8721, 0.6605], ["O", 0.0641, 0.9827, 0.3149], ["B", 0.2633, 0.4782, 0.2821], ["B", 0.948, 0.4278, 0.2499], ["O", 0.9653, 0.3288, 0.263], ["O", 0.5558, 0.9788, 0.5483], ["O", 0.8464, 0.0865, 0.7074], ["O", 0.3359, 0.9003, 0.5329], ["O", 0.646, 0.3393, 0.3165], ["O", 0.9795, 0.6025, 0.7891], ["O", 0.4927, 0.1433, 0.2821], ["B", 0.0011, 0.4066, 0.6026], ["O", 0.8987, 0.9012, 0.6679], ["O", 0.0894, 0.3175, 0.7496], ["O", 0.9197, 0.4991, 0.395], ["B", 0.8591, 0.0512, 0.3367], ["O", 0.7522, 0.1721, 0.2614], ["O", 0.9044, 0.1327, 0.2994], ["B", 0.6518, 0.4721, 0.4165], ["B", 0.236, 0.733, 0.7958], ["B", 0.2841, 0.6994, 0.4117], ["O", 0.0384, 0.414, 0.3608], ["O", 0.6602, 0.9055, 0.6822], ["B", 0.181, 0.3822, 0.6248], ["B", 0.0522, 0.8716, 0.7422], ["O", 0.5304, 0.683, 0.397], ["O", 0.2152, 0.5754, 0.4021], ["O", 0.2424, 0.0149, 0.8429], ["B", 0.2218, 0.7982, 0.5186], ["B", 0.3752, 0.0369, 0.282], ["B", 0.5391, 0.8314, 0.6702], ["B", 0.7173, 0.6797, 0.6305], ["B", 0.1905, 0.9052, 0.818], ["O", 0.2199, 0.2652, 0.3854], ["O", 0.1722, 0.2721, 0.8184], ["O", 0.3765, 0.4168, 0.5012], ["B", 0.5096, 0.2924, 0.7814], ["O", 0.5083, 0.3973, 0.5598], ["O", 0.3984, 0.7509, 0.4343], ["B", 0.5022, 0.2885, 0.8696], ["O", 0.1282, 0.2028, 0.5248], ["B", 0.3325, 0.2705, 0.3781], ["O", 0.9663, 0.2507, 0.5114], ["B", 0.5491, 0.2192, 0.3207], ["B", 0.6663, 0.4453, 0.2924], ["O", 0.7898, 0.7003, 0.8878], ["O", 0.2409, 0.8262, 0.8244], ["O", 0.2734, 0.0456, 0.2962], ["O", 0.998, 0.5944, 0.7031], ["B", 0.4244, 0.6165, 0.7007], ["B", 0.2822, 0.8031, 0.2737], ["O", 0.5189, 0.6398, 0.4993], ["O", 0.3896, 0.4927, 0.6943], ["B", 0.8896, 0.5686, 0.4247], ["O", 0.7508, 0.7069, 0.2553], ["O", 0.5376, 0.6162, 0.8826], ["O", 0.5084, 0.171, 0.3662], ["O", 0.2415, 0.5092, 0.327], ["O", 0.806, 0.0714, 0.3773], ["O", 0.6305, 0.5646, 0.6115], ["H", 0.6905, 0.0845, 0.2648], ["H", 0.6855, 0.6335, 0.2391], ["H", 0.5429, 0.3622, 0.2394], ["H", 0.7685, 0.3286, 0.2498], ["H", 0.6374, 0.4573, 0.8802], ["H", 0.0197, 0.6729, 0.8562], ["H", 0.3708, 0.9214, 0.8731], ["H", 0.7004, 0.6671, 0.8814]]}, "definitions": "The barrier for holes is the channel's valence edge less the insulator's, and that for electrons is the insulator's conduction edge less the channel's. By our own rule, the glass's valence edge passes over one filled level for every 20 anions, which in oxides usually puts it 0.2 to 0.7 eV under the highest, and with nitrogen can put it further. Its conduction edge passes over up to as many empty levels that are spread over fewer than ten atoms.", "run_times": ["r²SCAN and HSE06 on the channel in our DFT code, 2 runs (3 to 12 atoms): 17 to 235 s each on 16 vCPUs (AMD EPYC, Intel Xeon).", "melt, quench and vibrations of the glass with PET-MAD, 6 runs (130 atoms): 1,594 to 1,760 s each on 4 vCPUs (Intel Xeon).", "r²SCAN relaxation of the glass in our DFT code, 6 runs (130 atoms): 505 to 1,236 s each on 16 vCPUs (AMD EPYC, Intel Xeon).", "levels of the glass in our DFT code, once with HSE06 and twice with dielectric-dependent PBE0, 6 runs (130 atoms): 222 to 370 s each on 16 vCPUs (AMD EPYC, Intel Xeon).", "melt and quench of the film with PET-MAD, 16 runs (192 atoms): 2,546 to 3,431 s each on 4 vCPUs (AMD EPYC).", "relaxation of the sheet on the film with PET-MAD and D3, 16 runs (228 atoms): 662 to 949 s each on 4 vCPUs (AMD EPYC).", "r²SCAN+rVV10 relaxation of the stack in our DFT code, 16 runs (228 atoms): 92 to 253 s each on 16 vCPUs (AMD EPYC, Intel Xeon)."]}